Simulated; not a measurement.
{"formula": "La6Co2Zn", "space_group": "Immm", "property": "Bader charges", "method": {"name": "r²SCAN, with Bader's analysis of the density", "program": "our DFT code", "known_error": "In our tests on over 100 crystals, our DFT code's and VASP's mean charges of an element differed by 0.01 e in the median, and by about 0.3 e at most, in perchlorates, where our DFT code's match a calculation with all the electrons."}, "notes": ["Sites are numbered by element in the order of the structure's list, and are given only where an element's atoms differ by 0.05 e or more.", "A Bader charge is not an oxidation state: in a salt it's usually smaller, and in an alloy it also counts how the atoms share the space.", "Our own script averages the atoms' charges, and gives any maximum of the density on a bond between two like atoms of a non-metal or metalloid to those atoms.", "Electrons between the atoms, as in an electride, count as an atom's unless the density has a maximum there.", "The remaining notes are on the crystal's structure and ground state.", "r²SCAN puts the magnetic metals Cr, Fe and Co too low in energy beside many of their compounds, so one that has been made can seem unstable, most of all where that element is among its competing phases."], "caution": "The crystal's structure or ground state is in some doubt; see the notes after the results.", "structure": {"cell": {"a": 9.417, "b": 10.206, "c": 10.456}, "sites": [["La", "8l", 0, 0.2981, 0.2156], ["La", "8m", 0.19, 0, 0.167], ["La", "8n", 0.3033, 0.3292, 0], ["Co", "4g", 0, 0.1904, 0], ["Co", "4i", 0, 0, 0.352], ["Zn", "2b", 0, 0.5, 0.5], ["Zn", "2d", 0.5, 0, 0.5]], "relaxed_in": "r²SCAN", "starting_structure": "a calculated one from the Alexandria database"}, "values": {"mean_charges_e": {"La": 0.72, "Co": -1.46, "Zn": -1.42}, "charges_of_unlike_sites_e": {"La1": 0.52, "La2": 0.78, "La3": 0.87, "Co1": -1.42, "Co2": -1.5, "Zn1": -1.52, "Zn2": -1.32}, "mean_basin_volumes_Å3": {"La": 28.9, "Co": 22.5, "Zn": 32.9}}, "ground_state": {"method": "r²SCAN", "program": "our DFT code", "energy_above_hull_meV_per_atom": 36, "magnetic_order": "antiferromagnetic", "kind_of_order_is_decided_in_this_method": false}, "notes_on_the_results": {"notes": ["The remaining notes are on the crystal's structure and ground state.", "The magnetic order is undecided, since the lowest states are too close to rank with confidence. DFT often gives a metal weak moments that the real one lacks, so this one's may not be real."]}, "run_times": {"this_property": ["Our DFT code, r²SCAN single point with Bader charges (36 atoms, 96 k-points, spin-polarised): 7.3 min on 32 vCPUs (Intel Xeon)."]}}